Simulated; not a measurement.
{"formula": "YFe3CoB", "space_group": "P6/mmm", "property": "magnetocrystalline anisotropy and orbital moments", "method": {"name": "r²SCAN with spin–orbit coupling, in the projected form, by second variation, summed by tetrahedra, without the spins' canting", "program": "dft", "known_error": "On 20 ferromagnetic metals in our tests, given their measured structures and orders, it had the measured easy direction for 16 and the anisotropy constant within a factor of two for 10, but another order can reverse its sign. r²SCAN has no unique form for spins that can tilt. On 60 random magnets with small cells, in the DFT code but with smearing, older PAW data and coarser k-meshes, the spin–orbit part in its multicollinear form, which we trust less, differed from the projected form's by a median of 21%, and had the other sign for 6."}, "notes": ["In the calculated order, spins are parallel out to 2.94 Å, and opposed in all of the Fe–Fe pairs at 3.06 Å and in 4/5 at 3.98 Å. The real crystal's pattern can be another.", "The anisotropy is for 0 K, and includes the dipolar energy. We haven't tested the orbital moments against measurements.", "An element's sites are numbered as they come in the structure.", "The remaining notes are on the crystal's structure and ground state.", "r²SCAN puts the magnetic metals Cr, Fe and Co too low in energy beside many of their compounds, so one that has been made can seem unstable, most of all where that element is among its competing phases.", "r²SCAN can give a metal moments that are too large, or that the real one lacks, and can choose the wrong order."], "structure": {"cell": {"a": 5.095, "c": 7.022}, "sites": [["Y", "1a", 0, 0, 0], ["Y", "1b", 0, 0, 0.5], ["Fe", "6i", 0.5, 0, 0.2824], ["Co", "2c", "1/3", "2/3", 0], ["B", "2d", "1/3", "2/3", 0.5]], "relaxed_in": "r²SCAN", "starting_structure": "a calculated one from the Open Quantum Materials Database"}, "values": {"anisotropy_constant_MJ_per_m3": -0.42, "anisotropy_energy_meV_per_magnetic_atom": -0.051, "easy_plane_at_right_angles_to": "c", "direction_is_clear_of_the_k_point_error": true, "orbital_moments_μB": {"spins along c": {"Y1": -0.024, "Fe": 0.047, "Co": 0.108}, "spins along a": {"Y1": -0.008, "Fe": 0.045, "Co": 0.074}}}, "ground_state": {"method": "r²SCAN", "program": "dft", "energy_above_hull_meV_per_atom": 81, "magnetic_order": "antiferromagnetic"}, "notes_on_the_results": {"notes": ["Spin–orbit coupling is added to the collinear state by second variation. In r²SCAN the spin moments within atomic spheres are Y1 ±0.31, Fe ±2.51, Co ±1.95 μB. The magnetic atoms are taken to be those of Fe and Co.", "The spins lie in the plane at right angles to c. Along c they cost 0.051 meV per magnetic atom more, so K = −0.42 MJ/m³, to within about 0.04 from the k-points and how they are summed.", "In meV per magnetic atom, the energy along a less that along c is made of +0.039 from spin–orbit coupling in second variation with smearing, −0.010 from removing the smearing and −0.080 from the dipolar fields between the atoms (without a sample's shape). Half the change in each element's spin–orbit energy is Y +0.025, Fe −0.033, Co +0.048, B +0.000. That splits what two elements cause together equally between them, and would add up to the first part if second order were exact.", "Orbital moments are means over a site's atoms, projected on orthogonalised (Löwdin) atomic orbitals, in second variation, and positive where parallel to the atom's spin.", "The dipolar part is summed over the spin density of the run without spin–orbit coupling. It leaves out each atom's field on itself, taking an atom to be all the points that lie nearest to it. With touching spheres as the atoms, it would be −0.076 meV per magnetic atom, in place of −0.080.", "In its projected form, r²SCAN sees the spin density only along the direction that is being tested, so a tilt of the spins away from that direction has no exchange field. Symmetry lets the spins cant when they lie along some of these directions. The projected form leaves out the energy of that canting, which can exceed the whole anisotropy, and reverse its sign.", "The finest k-mesh has 1,536 points. The directions' energies are summed on it by tetrahedra, which have no smearing but converge more slowly with the k-mesh. The density, the spin and orbital moments and the elements' shares have a Gaussian smearing of 0.1 eV. The PAW data and the cutoff, of 561 eV, are the defaults of the DFT code."]}, "run_times": {"this_property": ["r²SCAN single point (24 atoms, 192 k-points, spin-polarised): 25 s on 8 vCPUs (Intel Xeon).", "NumPy and SciPy, dipolar sum over the spin density: 10 s on 8 vCPUs (Intel Xeon).", "r²SCAN single point with force-theorem magnetic anisotropy, continued from the converged state (24 atoms, 192 k-points, 1,536-point k-mesh for the non-self-consistent bands, spin-polarised): 4.0 min on 8 vCPUs (Intel Xeon).", "Together these used 37 vCPU-minutes."]}}